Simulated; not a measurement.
{"formula": "Na2NiRh2Se6", "space_group": "C2/m", "property": "relaxed structure and formation energy", "method": {"name": "r²SCAN", "program": "dft", "known_error": "On compounds other than oxides and halides in our tests, it missed measured formation enthalpies by 0.06 eV per atom and volumes by 1.6% on average. Its competing phases and elements may have used any of our builds. Put on one zero, their energies agreed within 0.13 meV per atom in nine of ten, but about one magnetic run in fifty ended in another state."}, "notes": ["A learned potential took the relaxation's first steps, and DFT finished it. No distortion of lower symmetry was looked for, except any that an order of spins or orbitals brings, so the crystal may be unstable against one.", "The hull is built from a list of measured and predicted phases of these elements, in the same method. Most of those were relaxed by a learned potential and then loosely by DFT, which in a few left the potential's cell as it was.", "In our tests the cohesive energies of 22 transition metals missed by 0.4 eV per atom on average, and a compound carries its elements' errors in proportion.", "A label such as Se1 counts that element's sites, in the structure's order.", "Our list of phases has no other structure of this formula, so none was compared."], "caution": "Some of these results are doubtful; see the notes after them.", "values": {"formation_energy_eV_per_atom": -0.69, "energy_above_hull_meV_per_atom": 20, "cohesive_energy_eV_per_atom": 3.68, "band_gap_eV": 0.49, "gap_is_direct": false, "least_direct_gap_eV": 0.68, "density_g_per_cm3": 5.48, "volume_Å3_per_atom": 21.62, "magnetic_order": "none", "dimensions_of_bonding": 3, "is_polar": false, "nearest_neighbours_Å": {"Ni–Se": 2.42, "Rh–Se": 2.49, "Na–Se": 2.97}, "neighbours": {"Na": "6 Se (2 at 2.97, 2 at 2.99 and 2 at 3.04 Å) [NaSe₆ octahedron, angles 74 to 105°]", "Ni": "6 Se at 2.42 Å [NiSe₆ octahedron, angles 85 to 95°]", "Rh": "6 Se (4 at 2.49 and 2 at 2.51 Å) [RhSe₆ octahedron, angles 81 to 97°]", "Se1": "1 Ni at 2.42 Å, 2 Rh at 2.51 Å and 2 Na at 2.97 Å", "Se2": "1 Ni at 2.42 Å, 2 Rh at 2.49 Å and 2 Na at 2.99 and 3.04 Å"}, "shortest_distances_of_other_pairs_Å": {"Ni–Rh": 3.67, "Rh–Rh": 3.67, "Na–Na": 3.68, "Na–Rh": 3.98, "Na–Ni": 3.99}, "lowest_mixture_of_other_formulas": [{"formula": "NaRhSe2", "space_group": "P-3m1", "share_of_atoms": 0.727, "formation_energy_eV_per_atom": -0.854, "structure_is_from": "Alexandria"}, {"formula": "NiSe2", "space_group": "Pa-3", "share_of_atoms": 0.273, "formation_energy_eV_per_atom": -0.325, "structure_is_from": "the Materials Project"}], "energy_above_that_mixture_meV_per_atom": 20}, "structure": {"cell": {"a": 6.38, "b": 11.047, "c": 7.084, "beta": 107.7}, "sites": [["Na", "4g", 0, 0.167, 0], ["Ni", "2c", 0, 0, 0.5], ["Rh", "4h", 0, 0.3322, 0.5], ["Se", "4i", 0.2599, 0, 0.3125], ["Se", "8j", 0.225, 0.1619, 0.6859]], "relaxed_in": "r²SCAN", "before_relaxation": {"source": "a calculated one from the Alexandria database", "space_group": "C2/m", "cell": {"a": 6.462, "b": 11.193, "c": 7.141, "beta": 107.79}, "sites": [["Na", "4g", 0, 0.1664, 0], ["Ni", "2c", 0, 0, 0.5], ["Rh", "4h", 0, 0.3322, 0.5], ["Se", "4i", 0.2604, 0, 0.3159], ["Se", "8j", 0.2237, 0.162, 0.6826]]}}, "notes_on_the_results": {"notes": ["With a gap as narrow as this crystal's, r²SCAN can put the wrong valley lowest, as it does in Ge.", "Through its 6 Se, Na shares edges with 3 Na, 2 Ni and 4 Rh, and corners with 2 Ni and 4 Rh. Through its 6 Se, Ni shares edges with 4 Na and 6 Rh, and corners with 4 Na. Through its 6 Se, Rh shares edges with 4 Na, 3 Ni and 3 Rh, and corners with 4 Na.", "The formation energy is relative to bcc Na, ferromagnetic fcc Ni, fcc Rh and trigonal Se.", "No lower state came from starting with parallel spins.", "The band gap is indirect, from Γ to a point near k = (0.27, 0.77, 0.25). The least direct gap lies at a point near k = (0.12, 0, 0.28). Here k is in the reciprocal axes of the conventional cell.", "In r²SCAN, a gap as narrow as this crystal's is often half the real one, or less."]}, "run_times": {"relaxation_and_ground_state": ["The learned potential PET-OMat, first guess at the structure, which DFT may not use (11 atoms): 9 s on 4 vCPUs (Intel Xeon).", "r²SCAN single point, 5 runs (11 atoms): from 11 s (60 k-points, light settings) to 39 s (180 k-points) on 4 vCPUs (Intel Xeon), summing to 2.4 min.", "r²SCAN relaxation (11 atoms, 100 k-points, 5 steps): 14 s on 16 vCPUs (Intel Xeon).", "r²SCAN single point with band energies, 2 runs (11 atoms, 100 k-points): 15 s (bands at 161 k-points) and 18 s (bands at 83 k-points) on 16 vCPUs (Intel Xeon).", "r²SCAN single point with band energies (11 atoms, 100 k-points, bands at 25 k-points): 45 s on 4 vCPUs (Intel Xeon).", "Together these used 26 vCPU-minutes."]}}